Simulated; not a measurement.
{"material": "amorphous SiO₂/largely crystalline HfO₂ with an oxide layer of Tb", "family": "dipole layers between amorphous silica and largely crystalline hafnia", "design": {"dopant": "Tb", "codopant": null, "share": 50}, "added_cations_1e14_per_cm2": {"Tb": 7.26}, "method": "Learned potentials made this structure. NEP89 quenched the two films, and PET-MAD relaxed them, and then, with every mass set to 25 u, melted the middle of the stack at 5000 K, held it at 3200 K for 4.5 ps, cooled it to 1400 K in 9 ps and then to 100 K, and relaxed it. r²SCAN in our DFT code at 500 eV (PAW, Γ point, dipole correction) then relaxed it for up to 12 steps, towards 0.12 eV/Å. Atoms tagged 0 stayed where the potentials put them, and those tagged 2 moved as one body. The undoped stacks' and crystalline oxides' values were calculated beforehand in our DFT code, with the same PAW files. A threshold shift is the vacuum step of a blank, which is the same stack with a layer of HfO₂, less this stack's. The learned potential is poor for open 4f shells, so it melted Y in place of Tb, and only the DFT relaxation tells the two apart. There Tb is trivalent, with its 4f electrons held in the core, so their levels are left out of the gap.", "check_against_measurements": "This method missed its check: for six elements, differences between mean shifts were 0.32 V off, where 0.25 was allowed and predicting no change gives 0.44. That supports a large change's direction, and not its size. The other quantities are unchecked. No measured shift was compared for Tb.", "limits": "There is no silicon channel, gate metal or fixed charge, and the layer was put at the interface by hand. The potentials have no explicit long-range electrostatics. PET-MAD's energies favour large dipoles more than r²SCAN's do, so it probably exaggerates differences between layers. The slab's free faces can set its gap. The melt's height is fixed by an assumed volume for each oxide, which the added thickness mostly repeats.", "note": "This is one small glass. Its step scatters from glass to glass by 0.6 to 1.2 V, depending on the layer, so only the mean of many is a prediction. A state's shares are as our DFT code divides it among the atoms, and another division would give other shares.", "caution": "Some of these results are doubtful; see the notes after them.", "zero_of_the_shifts": "The blank only adds HfO₂ to HfO₂, which should shift nothing, yet its vacuum step lies 0.26 ± 0.05 V from that of the stack with no layer, for an unknown cause. So the zero of these shifts is unsure by about that much, and those from the blank were mostly more negative than the measured ones.", "threshold_shift_of_all_cells_V": {"mean": -0.387, "standard_error": 0.08, "cells": 128, "mean_from_the_stack_with_no_layer": -0.123}, "r2SCAN": {"vacuum_step_hafnia_less_silica_eV": -1.831, "slab_gap_eV": 3.908, "highest_filled_state_shares": {"Si": 0.03, "O": 0.95, "Hf": 0.0, "Tb": 0.02}, "lowest_empty_state_shares": {"Si": 0.0, "O": 0.39, "Hf": 0.58, "Tb": 0.03}, "threshold_shift_V": 0.358, "largest_force_left_eV_per_angstrom": 0.115, "dopants": {"Tb": {"effective_coordination_number": 4.83, "oxygen_bond_angstrom": 2.25, "share_of_its_oxygens_on_Si": 0.34, "share_of_its_oxygens_on_Hf": 0.72}}, "Si_O_Si_bridges": 43, "oxygens_on_one_Si": 10, "O_O_bonds": 0}, "structure_from_the_learned_potentials": {"cell_angstrom": [10.5, 10.5, 29.0], "elements": "Si Si O O O O O Si O O Si O O O Si O O O Si O O Si Si O O O O Si O O O O Si O Si O Si O Si O O O O O Si O Si Si Si O O Si Si O O O O O O Si O O O O O Si O Si Si O Si O O O O Hf O Hf Hf Hf O O O O O O Hf Hf Hf O O O Hf Hf Hf O O O O O Hf O O O O Hf Hf O O Hf O Hf O O O Hf Hf O O O Hf Hf O O Hf O Hf Hf O Hf O Hf O O O O O O O O O O O O Tb O Tb Tb Tb Tb O O O O O O Tb O O Tb Tb O O O", "tags": "00011101010000001100100100011011000111101101111110000000010110110001011022212212211211211212211211212222111122221212121212111122212211111111222211111111111111111111", "positions_angstrom": [[7.484, 8.54, 6.07], [7.099, 0.85, 6.058], [1.597, 6.34, 5.727], [7.045, 0.703, 13.829], [3.971, 6.254, 10.498], [9.747, 0.504, 13.804], [4.735, 9.194, 8.736], [4.298, 0.586, 11.546], [6.748, 2.186, 5.192], [8.321, 0.306, 11.482], [2.865, 2.581, 6.195], [6.34, 3.605, 7.302], [8.898, 7.745, 6.116], [1.711, 3.65, 5.758], [1.023, 4.974, 6.369], [5.766, 0.5, 6.958], [2.699, 7.89, 12.156], [8.518, 5.179, 11.901], [5.43, 6.338, 5.833], [4.28, 2.982, 5.554], [5.352, 4.824, 12.132], [6.027, 9.98, 8.208], [9.657, 0.68, 7.888], [9.769, 2.782, 11.3], [5.428, 6.012, 7.448], [2.886, 7.628, 7.684], [1.308, 4.886, 7.971], [2.606, 6.454, 11.334], [1.319, 6.429, 10.318], [9.919, 5.189, 6.177], [6.791, 0.126, 9.466], [7.598, 2.878, 12.749], [6.574, 5.019, 8.085], [10.076, 2.051, 8.683], [5.82, 3.424, 5.761], [1.641, 2.774, 10.041], [8.379, 0.058, 13.06], [3.848, 1.193, 10.077], [1.989, 9.258, 11.491], [6.456, 7.503, 5.404], [2.761, 0.065, 12.128], [10.097, 4.598, 9.641], [7.07, 8.876, 7.618], [9.985, 3.95, 13.643], [4.967, 4.929, 10.593], [6.312, 4.997, 9.668], [8.942, 3.716, 12.373], [6.297, 2.136, 13.339], [8.12, 9.918, 10.123], [3.097, 2.569, 7.794], [2.08, 8.963, 5.598], [1.762, 10.338, 6.428], [2.645, 7.499, 6.08], [8.332, 1.097, 7.078], [2.472, 10.2, 7.872], [7.482, 9.965, 5.258], [10.321, 6.966, 8.128], [2.337, 8.947, 9.968], [4.007, 6.961, 5.39], [0.531, 5.788, 9.054], [5.094, 9.767, 11.945], [2.395, 1.121, 5.674], [9.357, 10.121, 9.062], [4.067, 3.746, 9.957], [0.201, 0.15, 6.758], [9.241, 6.435, 7.006], [7.943, 5.784, 7.698], [0.028, 3.022, 9.895], [3.154, 8.936, 8.606], [5.04, 1.839, 12.337], [3.142, 2.543, 9.43], [5.884, 4.93, 5.106], [5.501, 4.08, 21.878], [5.503, 7.581, 21.871], [8.028, 0.587, 22.072], [6.985, 7.745, 19.32], [8.026, 7.585, 22.069], [4.244, 0.58, 23.455], [0.556, 4.039, 19.738], [9.494, 4.083, 23.467], [2.774, 7.577, 22.062], [0.961, 5.862, 15.882], [8.631, 0.348, 16.622], [0.254, 0.593, 21.874], [10.116, 0.152, 18.791], [1.473, 9.111, 20.271], [4.246, 4.078, 23.461], [7.913, 4.064, 19.598], [0.069, 9.165, 13.948], [5.534, 2.332, 23.835], [9.632, 5.488, 19.67], [0.25, 4.08, 21.884], [9.494, 7.584, 23.456], [9.364, 9.19, 17.586], [0.891, 5.271, 13.957], [3.095, 2.326, 23.89], [2.921, 6.277, 17.588], [3.426, 8.713, 16.936], [0.286, 9.335, 23.818], [0.845, 3.774, 17.757], [1.663, 9.331, 22.351], [0.252, 7.579, 21.874], [2.778, 0.583, 22.065], [3.096, 9.328, 23.876], [6.891, 5.797, 20.157], [1.52, 0.488, 19.524], [4.753, 7.132, 16.444], [1.768, 5.784, 20.157], [8.345, 5.838, 23.889], [9.498, 0.584, 23.459], [5.505, 0.59, 21.876], [1.659, 2.33, 22.364], [0.049, 7.021, 13.459], [5.534, 9.331, 23.823], [5.706, 1.015, 17.617], [6.91, 5.833, 22.36], [2.37, 4.536, 16.784], [8.026, 4.084, 22.081], [5.14, 5.214, 15.972], [3.096, 5.833, 23.887], [0.298, 7.359, 19.792], [6.913, 9.335, 22.359], [6.675, 2.415, 20.145], [7.379, 8.554, 17.488], [5.567, 0.736, 19.656], [3.646, 0.413, 19.274], [4.243, 7.578, 23.45], [1.658, 5.828, 22.363], [8.347, 9.334, 23.887], [1.723, 7.761, 16.233], [0.285, 5.835, 23.835], [6.91, 2.334, 22.366], [1.634, 2.367, 20.262], [0.708, 8.028, 17.998], [5.302, 7.023, 18.455], [1.928, 9.212, 14.714], [3.933, 3.852, 18.066], [1.574, 1.079, 17.545], [8.99, 8.114, 19.409], [3.355, 6.89, 14.913], [8.347, 2.333, 23.894], [5.534, 5.832, 23.827], [0.286, 2.33, 23.838], [2.775, 4.079, 22.078], [8.807, 7.231, 12.003], [5.706, 2.955, 14.607], [6.648, 10.102, 15.854], [3.519, 0.338, 16.927], [4.298, 4.81, 13.949], [5.773, 3.297, 16.799], [8.403, 8.946, 13.427], [7.596, 3.829, 17.712], [4.634, 0.186, 15.13], [2.462, 3.967, 14.886], [9.485, 2.821, 19.458], [6.518, 9.51, 20.114], [9.925, 1.884, 17.456], [10.207, 8.555, 15.852], [0.455, 9.222, 11.9], [4.079, 9.016, 13.821], [4.016, 5.585, 19.422], [5.758, 8.206, 15.134], [2.399, 5.352, 12.52], [8.017, 8.364, 10.45]]}, "structure_after_r2SCAN": {"cell_angstrom": [10.5, 10.5, 29.0], "elements": "Si Si O O O O O Si O O Si O O O Si O O O Si O O Si Si O O O O Si O O O O Si O Si O Si O Si O O O O O Si O Si Si Si O O Si Si O O O O O O Si O O O O O Si O Si Si O Si O O O O Hf O Hf Hf Hf O O O O O O Hf Hf Hf O O O Hf Hf Hf O O O O O Hf O O O O Hf Hf O O Hf O Hf O O O Hf Hf O O O Hf Hf O O Hf O Hf Hf O Hf O Hf O O O O O O O O O O O O Tb O Tb Tb Tb Tb O O O O O O Tb O O Tb Tb O O O", "tags": "00011101010000001100100100011011000111101101111110000000010110110001011022212212211211211212211211212222111122221212121212111122212211111111222211111111111111111111", "positions_angstrom": [[7.484, 8.54, 6.07], [7.099, 0.85, 6.058], [1.597, 6.34, 5.727], [7.04, 0.432, 13.805], [3.869, 6.067, 10.448], [9.738, 0.224, 13.861], [4.735, 9.194, 8.736], [4.19, 0.418, 11.553], [6.748, 2.186, 5.192], [8.359, 0.153, 11.497], [2.865, 2.581, 6.195], [6.34, 3.605, 7.302], [8.898, 7.745, 6.116], [1.711, 3.65, 5.758], [1.023, 4.974, 6.369], [5.766, 0.5, 6.958], [2.66, 7.703, 12.146], [8.506, 5.056, 11.975], [5.43, 6.338, 5.833], [4.28, 2.982, 5.554], [5.319, 4.725, 12.124], [6.027, 9.98, 8.208], [9.657, 0.68, 7.888], [9.748, 2.718, 11.279], [5.428, 6.012, 7.448], [2.886, 7.628, 7.684], [1.308, 4.886, 7.971], [2.546, 6.262, 11.344], [1.218, 6.363, 10.37], [9.919, 5.189, 6.177], [6.802, 0.095, 9.478], [7.556, 2.674, 12.715], [6.574, 5.019, 8.085], [10.076, 2.051, 8.683], [5.82, 3.424, 5.761], [1.635, 2.817, 10.038], [8.397, -0.204, 13.053], [3.703, 1.074, 10.112], [1.944, 9.078, 11.492], [6.456, 7.503, 5.404], [2.664, -0.107, 12.168], [10.045, 4.581, 9.618], [7.07, 8.876, 7.618], [9.914, 3.709, 13.683], [4.958, 4.819, 10.58], [6.299, 4.982, 9.665], [8.886, 3.568, 12.392], [6.296, 1.866, 13.313], [8.133, 9.843, 10.094], [3.097, 2.569, 7.794], [2.08, 8.963, 5.598], [1.762, 10.338, 6.428], [2.645, 7.499, 6.08], [8.332, 1.097, 7.078], [2.472, 10.2, 7.872], [7.482, 9.965, 5.258], [10.321, 6.966, 8.128], [2.332, 8.869, 9.966], [4.007, 6.961, 5.39], [0.498, 5.758, 9.04], [4.973, 9.576, 11.903], [2.395, 1.121, 5.674], [9.369, 10.104, 9.048], [4.157, 3.568, 9.957], [0.201, 0.15, 6.758], [9.241, 6.435, 7.006], [7.943, 5.784, 7.698], [0.013, 3.012, 9.893], [3.154, 8.936, 8.606], [5.003, 1.632, 12.337], [3.12, 2.47, 9.431], [5.884, 4.93, 5.106], [5.313, 3.586, 21.902], [5.316, 7.087, 21.896], [7.841, 0.093, 22.096], [6.882, 7.28, 19.322], [7.838, 7.091, 22.093], [4.057, 0.086, 23.479], [0.411, 3.573, 19.752], [9.307, 3.589, 23.491], [2.587, 7.083, 22.086], [0.867, 5.51, 15.903], [8.555, -0.1, 16.628], [0.066, 0.099, 21.898], [10.004, -0.316, 18.813], [1.322, 8.632, 20.303], [4.058, 3.584, 23.485], [7.77, 3.596, 19.635], [0.068, 8.883, 13.999], [5.347, 1.838, 23.859], [9.477, 5.009, 19.707], [0.062, 3.587, 21.908], [9.307, 7.09, 23.48], [9.26, 8.739, 17.602], [0.854, 4.991, 13.96], [2.907, 1.832, 23.914], [2.831, 5.879, 17.604], [3.369, 8.327, 16.981], [0.098, 8.841, 23.842], [0.751, 3.352, 17.776], [1.475, 8.837, 22.375], [0.065, 7.085, 21.898], [2.591, 0.09, 22.089], [2.908, 8.834, 23.9], [6.71, 5.319, 20.179], [1.412, 0.011, 19.547], [4.677, 6.757, 16.441], [1.624, 5.306, 20.171], [8.157, 5.345, 23.913], [9.31, 0.09, 23.483], [5.318, 0.097, 21.9], [1.471, 1.837, 22.388], [0.11, 6.779, 13.494], [5.346, 8.838, 23.847], [5.611, 0.542, 17.651], [6.723, 5.339, 22.385], [2.237, 4.162, 16.777], [7.838, 3.59, 22.105], [5.077, 4.853, 15.98], [2.908, 5.339, 23.911], [0.178, 6.893, 19.808], [6.726, 8.841, 22.383], [6.533, 1.926, 20.182], [7.269, 8.126, 17.503], [5.446, 0.252, 19.678], [3.522, -0.022, 19.295], [4.056, 7.084, 23.475], [1.47, 5.334, 22.387], [8.16, 8.84, 23.911], [1.652, 7.395, 16.262], [0.097, 5.341, 23.859], [6.723, 1.84, 22.39], [1.457, 1.882, 20.284], [0.602, 7.581, 18.02], [5.209, 6.59, 18.443], [1.912, 8.936, 14.793], [3.807, 3.427, 18.028], [1.442, 0.622, 17.576], [8.881, 7.635, 19.412], [3.251, 6.533, 14.937], [8.159, 1.839, 23.919], [5.346, 5.338, 23.851], [0.099, 1.836, 23.862], [2.587, 3.586, 22.102], [9.048, 7.087, 11.777], [5.69, 2.658, 14.587], [6.566, 9.752, 15.856], [3.413, -0.049, 16.931], [4.253, 4.475, 13.932], [5.643, 2.884, 16.784], [8.44, 8.669, 13.332], [7.431, 3.418, 17.758], [4.574, -0.079, 15.118], [2.381, 3.642, 14.871], [9.343, 2.361, 19.457], [6.38, 9.018, 20.141], [9.835, 1.436, 17.47], [10.167, 8.214, 15.863], [0.409, 8.954, 11.9], [4.032, 8.741, 13.809], [3.922, 5.147, 19.428], [5.656, 7.88, 15.137], [2.345, 5.126, 12.492], [8.024, 8.281, 10.363]]}, "notes_on_the_results": {"known_limit": "Where our DFT code holds a lanthanide's 4f shell in the core, it uses pslibrary's PAW files with an added f projector. That projector was set by agreement with VASP, so a repeat in VASP isn't wholly independent. "}, "run_times": ["melt and quench of 2 cells with the learned potential PET-MAD, 64 runs (164 atoms): 2,140 to 5,360 s each on 4 vCPUs (AMD EPYC, Intel Xeon).", "r²SCAN relaxation in our DFT code, 128 runs (164 atoms): 125 to 1,209 s each on 16 vCPUs (AMD EPYC, Intel Xeon).", "HSE06 single point in our DFT code, 4 runs (164 atoms): 485 to 1,834 s each on 16 vCPUs (AMD EPYC, Intel Xeon)."]}